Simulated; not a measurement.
{"series": "Rh(PF3)4*, on the clean faces of conductors", "what_changes": "the face", "about": "These values are gathered from the members' own records, and the series may have further members that aren't given here. A pair of members is compared in the methods that have both. The methods disagree on it if two put it in opposite orders, each by more than any stated margin, and it's otherwise too close to tell if one is within that margin. Signs are counted likewise. A percentage is null where the mean size is within the margin. Agreement between methods doesn't show that they're right.", "quantities": [{"quantity": "the energy of Rh(solid) + 12 HF(g) + 4 PH3(g) → Rh(PF3)4* + 12 H2(g), in eV", "methods_and_checks": ["Plane-wave PAW DFT. rev-vdW-DF2 made the structures and vibrations, from starts that learned potentials proposed, and r²SCAN+rVV10, optB88-vdW and RPBE are single points on those structures. optB88-vdW is close kin to rev-vdW-DF2, so their agreement shows little, and RPBE has no dispersion, so it binds large fragments too weakly. A star marks what is adsorbed. Each fragment is alone in its cell on a clean face, where a film that grows is crowded and rough. Energies are electronic, with no zero-point energy unless they say so. Against 9 binding energies of H, O and small molecules on Ru, Rh and Ir, derived from measurements, the mean absolute error was 0.33 eV (29% of the mean size) in rev-vdW-DF2, 0.49 (43%) in r²SCAN+rVV10, 0.33 (29%) in optB88-vdW and 0.29 (25%) in RPBE. In rev-vdW-DF2, all of them were too strong. RPBE's error is mostly that of NH₃ and two alkanes, which it binds too weakly or not at all. In rev-vdW-DF2, 7 differences between them of over 0.2 eV (0.61 on average) were 25% off, and 100% had the right sign. So rev-vdW-DF2 missed our pass mark (0.2 eV and 25%, with differences under 50% off and 85% right in sign). Trends between faces are barely tested. No measured case had a halogen, a precursor or a large ligand, or was on Mo or a compound. In all 26 whole reactions that were checked against tabulated enthalpies (of metal halides, carbonyls and RuO₄), all four methods put the way from the gaseous precursor to the film too far uphill, by a mean 1.6 to 1.9 eV a molecule (47% to 57% of the mean size). Their spread doesn't show this error, and how it's shared among the steps is unknown."], "members": [{"member": "MnP-type RhSi(011)", "note": "In DFT 2 of its 4 starts didn't stay whole, and the lowest of those became Rh(PF3)3* + PF2* + F*, so this minimum may be a high and short-lived one, whose energy is no guide to how strongly the face binds it.", "rev-vdW-DF2": -8.76, "r²SCAN+rVV10": -9.94, "optB88-vdW": -9.43, "RPBE": -4.67}, {"member": "Rh(111)", "note": "In DFT 4 of its 5 starts didn't stay whole, and the lowest of those became Rh(PF3)2* + 2 PF3*, so this minimum may be a high and short-lived one, whose energy is no guide to how strongly the face binds it.", "rev-vdW-DF2": -9.41, "r²SCAN+rVV10": -11.23, "optB88-vdW": -10.0, "RPBE": -4.98}, {"member": "RhAl(110)", "rev-vdW-DF2": -9.0, "r²SCAN+rVV10": -10.23, "optB88-vdW": -9.6, "RPBE": -5.01}], "agreement": {"margin": 0.05, "all methods but RPBE": {"on_each_member's_sign": {"agree": 3, "disagree": 0}, "on_each_pair's_order": {"agree": 3, "disagree": 0}}, "all methods": {"on_each_member's_sign": {"agree": 3, "disagree": 0}, "on_each_pair's_order": {"agree": 2, "disagree": 0, "too_close_to_tell": 1}}, "r²SCAN+rVV10 against rev-vdW-DF2": {"on_each_member's_sign": {"agree": 3, "disagree": 0}, "on_each_pair's_order": {"agree": 3, "disagree": 0}, "mean_difference": -1.41, "mean_absolute_difference_as_percent_of_the_mean_size": 15.6, "mean_absolute_difference_in_changes_between_members_as_percent_of_their_mean_size": 98.5}, "optB88-vdW against rev-vdW-DF2": {"on_each_member's_sign": {"agree": 3, "disagree": 0}, "on_each_pair's_order": {"agree": 3, "disagree": 0}, "mean_difference": -0.62, "mean_absolute_difference_as_percent_of_the_mean_size": 6.8, "mean_absolute_difference_in_changes_between_members_as_percent_of_their_mean_size": 12.3}, "RPBE against rev-vdW-DF2": {"on_each_member's_sign": {"agree": 3, "disagree": 0}, "on_each_pair's_order": {"agree": 2, "disagree": 0, "too_close_to_tell": 1}, "mean_difference": 4.17, "mean_absolute_difference_as_percent_of_the_mean_size": 46.0, "mean_absolute_difference_in_changes_between_members_as_percent_of_their_mean_size": 67.7}}}]}